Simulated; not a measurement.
{"fragment": "PH", "formula": "PH", "face": "NiSi(010)", "about": "Part of a network of reactions for the thermal atomic layer deposition of NiSi on itself. The slab was cut from the crystal at rev-vdW-DF2's lattice (a = 5.156, b = 3.364, c = 5.600 Å), and is 6.7 Å thick, with its lowest 40% of atoms held and Ni and Si outermost. In rev-vdW-DF2 its surface energy is 16% above that of the lowest face that was tried, (111), at chemical potentials midway between those of the film's equilibria with its two neighbouring solids. In rev-vdW-DF2's tests of this slab with Cl, CO and an adatom, a finer k-mesh than the energies' moved an energy of adsorption by up to 0.01 eV (0.9%), a wider cell (where the site was the same) by 0.05 eV (3.9%), and more held layers by 0.03 eV (2.3%), where the percentages are of those energies' mean size. Large adsorbates in the wide cell also shift the top atoms sideways, by up to 0.5 Å, which those tests don't cover. ", "method": "Plane-wave PAW DFT. rev-vdW-DF2 made the structures and vibrations, from starts that learned potentials proposed, and r²SCAN+rVV10, optB88-vdW and RPBE are single points on those structures. optB88-vdW is close kin to rev-vdW-DF2, so their agreement shows little, and RPBE has no dispersion, so it binds large fragments too weakly. A star marks what is adsorbed. Each fragment is alone in its cell on a clean face, where a film that grows is crowded and rough. Energies are electronic, with no zero-point energy unless they say so. The slab is Ni40Si40, with its lowest 32 atoms held, in a cell of 1.16 nm² by 22.5 Å, with a dipole correction. Its k-mesh is 2×2 shifted for structures and 3×3 shifted for energies, which are extrapolated from a Gaussian smearing of 0.2 eV. Each energy had a search for lower electronic states. rev-vdW-DF2's also tested for a magnet, and the other methods have spin only where it found one. Free molecules and solids were relaxed in rev-vdW-DF2 too, in cells and meshes of their own, and each method has one cutoff for them and the slab. Atoms count as bonded within 1.22 times the sum of their covalent radii plus 0.1 Å, and hollows of different stacking aren't told apart. Wavenumbers are with the slab held still, so by the reduced mass the stretch of a bond to one of its atoms is too low, by up to about half where that atom is much the lighter.", "search": "The learned potential PET-MAD relaxed 32 starts, which were made by docking it at random sites. It then tried 16 changes to the lowest. Another learned potential relaxed 48 more starts. DFT relaxed 3 of the proposed structures.", "known_errors": ["Against 9 binding energies of H, O and small molecules on Ru, Rh and Ir, derived from measurements, the mean absolute error was 0.33 eV (29% of the mean size) in rev-vdW-DF2, 0.49 (43%) in r²SCAN+rVV10, 0.33 (29%) in optB88-vdW and 0.29 (25%) in RPBE. In rev-vdW-DF2, all of them were too strong. RPBE's error is mostly that of NH₃ and two alkanes, which it binds too weakly or not at all. In rev-vdW-DF2, 7 differences between them of over 0.2 eV (0.61 on average) were 25% off, and 100% had the right sign. So rev-vdW-DF2 missed our pass mark (0.2 eV and 25%, with differences under 50% off and 85% right in sign). Trends between faces are barely tested. No measured case had a halogen, a precursor or a large ligand, or was on Mo or a compound.", "A random 75 early fragments were searched again, about three times as hard and from another seed. In rev-vdW-DF2 that found a state over 0.1 eV lower (3% of a mean formation energy) in 6 of them, by at most 0.8 eV. The larger ones among them had had about 50 to 65 starts on PET-MAD, where later ones have 112."], "formation_energy_eV": {"reaction": "PH3(g) → PH* + H2(g)", "rev-vdW-DF2": -1.41, "r²SCAN+rVV10": -1.64, "optB88-vdW": -1.34, "RPBE": -0.99, "range": "0.65 eV, 48% of their mean size (0.30 eV without RPBE)", "signs": "agree"}, "in_rev-vdW-DF2": {"bonded": "P to 1 Ni and 2 Si", "bonds_to_the_slab_Å": {"P1–Si(s)": [2.24, 2.27], "P1–Ni(s)": [2.27]}, "own_bonds_Å": {"P1–H2": 1.43}, "bader_charge_e": -0.85, "bader_charges_e": {"P1": -0.45, "H2": -0.4}, "work_function_eV": {"clean": 5.01, "with_it": 4.8}, "d_band_centre_of_the_bonded_atoms_when_clean_eV": -1.77, "largest_move_of_a_slab_atom_Å": 0.12, "wavenumbers_cm-1": "193 281 294 422 626 2242", "poses_and_their_eV_above_it_on_the_structures_mesh": [["P to 1 Ni and 2 Si", 0.0], ["P to 1 Ni and 2 Si; H to 1 Ni", 0.05], ["P to 2 Ni and 1 Si", 0.29]], "structure_Å": "P1 0.00 0.00 1.33; H2 -0.24 -0.27 2.72; Si(s) 0.36 -1.81 0.05; Si(s) -1.67 0.85 0.04; Ni(s) 1.86 0.01 0.03"}, "run_times": ["a search for a fragment's poses with the learned potential PET-MAD (82 atoms): 192 s on 16 vCPUs (Intel Xeon).", "relaxations with a learned potential, and not DFT (82 atoms): 6 s on one shared H100.", "rev-vdW-DF2 relaxation of a slab, 4 runs (80 to 82 atoms): 40 to 154 s each on 16 vCPUs (Intel Xeon).", "rev-vdW-DF2 single point on a slab, with a search for lower electronic states, 3 runs (80 to 82 atoms): 25 to 288 s each on 16 vCPUs (AMD EPYC, Intel Xeon).", "r²SCAN+rVV10 single point on a slab, with a search for lower electronic states, 2 runs (80 to 82 atoms): 131 to 243 s each on 16 vCPUs (AMD EPYC, Intel Xeon).", "optB88-vdW single point on a slab, with a search for lower electronic states, 2 runs (80 to 82 atoms): 48 to 172 s each on 16 vCPUs (Intel Xeon).", "RPBE single point on a slab, with a search for lower electronic states, 2 runs (80 to 82 atoms): 28 to 32 s each on 16 vCPUs (AMD EPYC).", "rev-vdW-DF2 force constants of an adsorbate by finite differences in the DFT code (82 atoms): 382 s on 16 vCPUs (Intel Xeon)."]}